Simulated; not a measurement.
{"formula": "K3NaW2O8", "space_group": "C2/c", "property": "electronic permittivity and Born charges", "method": {"name": "HSE06 perturbation theory, with the ions held, on the structure from r²SCAN", "program": "dft", "known_error": "In our tests of HSE06 on 19 crystals without moments, the electronic permittivity was typically 2% from the measured one, and at worst 35% too low."}, "notes": ["The indices and the reflectance, at normal incidence, hold well below the gap and above the vibrations, and the polarisability is by Clausius and Mossotti's relation. A single permittivity is a mean over directions, and the single index and the reflectance follow from the mean electronic permittivity. The principal indices are listed lowest first, and the birefringence is their spread.", "Tensors have x along a and y in the plane of a and b, and a Born tensor is that of the atom at its site's listed position, with a row for each direction of the field. An element's sites are numbered in the structure's order.", "The structure's stability wasn't tested in HSE06.", "The values leave out spin–orbit coupling.", "The remaining notes are on the crystal's structure and ground state.", "In a wide-gap oxide of Ti, V, Nb, Ta, Mo or W, the gap in r²SCAN is typically 0 to 15% below the measured edge of absorption, by our tests."], "values": {"electronic_permittivity": 2.53, "refractive_index": 1.59, "principal_refractive_indices": [1.581, 1.588, 1.605], "birefringence": 0.024, "reflectance_below_the_gap": 0.052, "electronic_polarisability_Å3_per_formula_unit": 19.3, "electronic_permittivity_tensor": [[2.5, 0, -0.01], [0, 2.52, 0], [-0.01, 0, 2.58]], "born_charges_e": [{"site": "K1", "mean": 1.21, "tensor": [[1.27, 0, -0.06], [0, 1.37, 0], [-0.04, 0, 1.0]]}, {"site": "K2", "mean": 1.2, "tensor": [[1.12, 0.02, 0], [0, 1.11, -0.03], [0, -0.1, 1.38]]}, {"site": "Na", "mean": 1.35, "tensor": [[1.36, -0.01, 0.03], [0.02, 1.37, -0.11], [-0.05, 0.11, 1.33]]}, {"site": "W", "mean": 3.4, "tensor": [[3.27, -0.07, -0.01], [-0.08, 3.36, 0.07], [0.03, -0.03, 3.56]]}, {"site": "O1", "mean": -1.47, "tensor": [[-1.38, -0.74, -0.12], [-0.73, -2.16, -0.14], [-0.14, -0.12, -0.87]]}, {"site": "O2", "mean": -1.46, "tensor": [[-1.28, -0.55, -0.4], [-0.55, -1.71, -0.6], [-0.38, -0.64, -1.4]]}, {"site": "O3", "mean": -1.46, "tensor": [[-0.81, 0.02, -0.13], [0.02, -1.0, 0.6], [-0.14, 0.5, -2.58]]}, {"site": "O4", "mean": -1.48, "tensor": [[-2.22, 0.19, 0.68], [0.21, -0.96, -0.07], [0.67, -0.01, -1.27]]}]}, "structure": {"cell": {"a": 10.406, "b": 6.04, "c": 15.212, "beta": 90.62}, "sites": [["K", "4e", 0, 0.066, 0.25], ["K", "8f", 0.173, 0.4726, 0.9155], ["Na", "4a", 0, 0, 0], ["W", "8f", 0.1613, 0.4751, 0.6391], ["O", "8f", 0.0721, 0.2257, 0.6243], ["O", "8f", 0.0795, 0.3111, 0.0801], ["O", "8f", 0.1759, 0.4401, 0.2505], ["O", "8f", 0.1858, 0.0529, 0.4116]], "relaxed_in": "r²SCAN", "starting_structure": "a measured one from the Crystallography Open Database"}, "ground_state": {"method": "r²SCAN", "program": "dft", "energy_above_hull_meV_per_atom": 4, "magnetic_order": "none"}, "run_times": {"this_property": ["HSE06 single point (28 atoms, 9 k-points): 29 s on 16 vCPUs (Intel Xeon).", "HSE06 DFPT permittivity and Born charges with their ground state (28 atoms, 9 k-points, further k-points of its own for the field's response): 1.9 min on 32 vCPUs (Intel Xeon).", "Together these used 70 vCPU-minutes."]}}